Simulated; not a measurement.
{"formula": "Cs4RuO5", "space_group": "C2", "property": "effective masses", "method": {"name": "r²SCAN without spin–orbit coupling or phonons, as the bare bands' conductivity masses, averaged over each edge's carriers at 300 K", "program": "The DFT code and BoltzTraP2 26.3.1"}, "notes": ["A carrier's mass is the harmonic mean over directions.", "The distance to the next band is the least at one k-point, among the states within 0.1 eV of the edge.", "The masses are averaged over magnetic domains.", "The moments are held in their order, which a real crystal may have lost at 300 K. Another order, even of nearly the same energy, can halve or double a heavy mass.", "Values are capped at 50 mₑ. A heavier mass is only rough, and the interpolation's noise can make it far too light.", "The remaining notes are on the crystal's structure and ground state.", "r²SCAN can choose the wrong magnetic order, or give one to a crystal that really has none."], "caution": "Some of these results are doubtful; see the notes after them.", "values": {"electron_mass_mₑ": 27, "electron_masses_by_direction_mₑ": {"at 9° from [10−1]": 14, "at 17° from [101]": 45, "along b": "over 50"}, "electron_density_of_states_mass_mₑ": 17, "effective_density_of_conduction_states_at_300_K_per_cm3": 1.7e+21, "distance_to_the_next_conduction_band_of_its_spin_eV": 0.02, "hole_mass_mₑ": 17, "hole_masses_by_direction_mₑ": {"at 13° from c": 7.9, "at 13° from the normal to the bc plane": 29, "along b": "over 50"}, "hole_density_of_states_mass_mₑ": 10, "effective_density_of_valence_states_at_300_K_per_cm3": 8e+20, "distance_to_the_next_valence_band_of_its_spin_eV": 0.02}, "structure": {"cell": {"a": 11.807, "b": 6.276, "c": 8.13, "beta": 128.82}, "sites": [["Cs", "4c", 0.1167, 0, 0.8318], ["Cs", "4c", 0.1939, 0.5409, 0.5923], ["Ru", "2a", 0, 0.5038, 0], ["O", "2a", 0, 0.2175, 0], ["O", "4c", 0.0702, 0.5021, 0.8361], ["O", "4c", 0.1624, 0.6446, 0.2121]], "relaxed_in": "r²SCAN", "starting_structure": "a calculated one from the Alexandria database"}, "ground_state": {"method": "r²SCAN", "program": "dft", "energy_above_hull_meV_per_atom": 0, "magnetic_order": "antiferromagnetic"}, "notes_on_the_results": {"notes": ["Electrons: 13.6 mₑ at 9° from [10−1], 44.8 at 17° from [101] and 65 along b, with a harmonic mean of 27.0. Their density-of-states mass, with all bands and valleys, is 16.6 mₑ. At the edge's own wavevector, the next band of its spin lies 0.08 eV higher. Among the states within 0.1 eV of the edge, that vertical distance falls to about 0.02 eV.", "Holes: 7.89 mₑ at 13° from c, 28.7 at 13° from the normal to the bc plane and 52 along b, with a harmonic mean of 16.6. Their density-of-states mass, with all bands and valleys, is 10.0 mₑ. At the edge's own wavevector, the next band of its spin lies 0.11 eV lower. Among the states within 0.1 eV of the edge, that vertical distance falls to about 0.02 eV.", "The gap of these bands, 1.31 eV, is well under HSE06's, 2.58, so their edges may be other states than the real ones, or have other shapes.", "The magnetic cell is twice as large as the crystal's primitive cell. That folds the bands, so the next band can be the same one, brought from another wavevector.", "The remaining notes are on the crystal's structure and ground state.", "The crystal's relaxation began in space group I4 with 10 atoms in the primitive cell, and didn't keep that symmetry.", "Learned potentials relaxed some other structures of this formula and put them higher, and DFT didn't calculate them, so one may still be lower.", "Without a U, the gap in r²SCAN of a compound with moments on an open d shell can be several times too narrow.", "The ground state leaves out spin–orbit coupling, which is strong on Ru, and can change or remove the moments, and with them the order and any gap."], "on_the_method": {"known_error": "We have no test on magnets or on bands as narrow as its electrons' and holes', whose masses depend strongly on the functional, and whose real carriers often hop as small polarons."}}, "run_times": {"this_property": ["r²SCAN single point with band energies, 4 runs (20 atoms, 96 k-points, spin-polarised): from 2.5 min (bands at 64 k-points) to 8.2 min (bands at 320 k-points) on 16 vCPUs (Intel Xeon), summing to 21 min.", "r²SCAN single point with band energies (20 atoms, 96 k-points, bands at 1 k-point, spin-polarised): 6.7 min on 4 vCPUs (Intel Xeon).", "BoltzTraP2, band interpolation and Boltzmann transport (20 atoms, 10 bands, 210 irreducible k-points): 6 s on 4 vCPUs (Intel Xeon).", "Together these used 6.1 vCPU-hours."]}}